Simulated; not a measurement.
{"formula": "ZnInF4", "space_group": "P1", "property": "spontaneous polarisation and its reversal", "method": {"name": "r²SCAN, by the Berry phase along a path from a relaxed non-polar structure, at 0 K", "program": "The DFT code, with our own scripts for that structure, the path, the branch and the barrier", "known_error": "In our tests on 22 ferroelectric phases, the polarisation at 0 K was typically 28% from the one measured at finite temperature and usually too high, by half or more in all five with barriers under 5 meV per atom. At worst it was 6.6 times the measured one in SrBi₂Ta₂O₉ and 3.5 times in Sn₂P₂S₆, or 1.9 and 2.3 times other published values, which we took up only after seeing those misses. No measurement tests the barrier or the field."}, "notes": ["The polarisation is the change from the reference, a non-polar structure halfway to the reversed crystal, on the one branch that the Berry phase follows over 6 points of a path from there to the crystal, which are interpolated and not relaxed. It is the charge that this route carries, and one that moves other atoms, or turns whole molecules, can give another size or the opposite sign.", "The components add as vectors along the cell's oblique axes, and so aren't projections.", "The reference was relaxed with its symmetry held, and is given with its own axes, origin and order of sites.", "The shifts of the crystal's sites run from the reference to the crystal, and are measured from the mean of the F atoms.", "The ideal field comes from the path's steepest slope of the energy against the polarisation, with the whole crystal turning over at once. Real crystals switch at far lower fields, by moving the walls between domains, if they don't break down first.", "Of five far references that were found, DFT was given only the one that a learned potential, PET-OMat, chose after relaxing each itself. No value here is the potential's.", "References were sought only in the crystal's primitive cell. An antipolar order that needs a larger cell wasn't tried, and could lie far lower, even below the crystal.", "The remaining notes are on the crystal's structure and ground state.", "The gap of a halide in r²SCAN is typically 25 to 35% too narrow, by our tests."], "caution": "Some of these results are doubtful; see the notes after them.", "structure": {"cell": {"a": 4.912, "b": 4.984, "c": 6.751, "alpha": 110.52, "beta": 101.36, "gamma": 95.63}, "sites": [["Zn", "1a", 0, 0, 0], ["Zn", "1a", 0.4452, 0.4657, 0.9308], ["In", "1a", 0.2564, 0.7707, 0.4523], ["In", "1a", 0.7116, 0.1981, 0.5235], ["F", "1a", 0.087, 0.0814, 0.7273], ["F", "1a", 0.2542, 0.3908, 0.1688], ["F", "1a", 0.3207, 0.4876, 0.6249], ["F", "1a", 0.3525, 0.8372, 0.0688], ["F", "1a", 0.6556, 0.1571, 0.9277], ["F", "1a", 0.8235, 0.5838, 0.8335], ["F", "1a", 0.8379, 0.5246, 0.4128], ["F", "1a", 0.9407, 0.9585, 0.2827]], "relaxed_in": "r²SCAN", "starting_structure": "a calculated one from the Alexandria database"}, "values": {"spontaneous_polarisation_μC_per_cm2": 26.9, "switching_barrier_upper_bound_meV_per_atom": 9.4, "polar_well_depth_upper_bound_meV_per_atom": 8.5, "ideal_switching_field_upper_bound_MV_per_cm": 12.8, "its_components_along_the_axes_μC_per_cm2": {"a": -25.7, "b": -9.3, "c": -17.9}, "quanta_between_branches_μC_per_cm2": {"a": 52.7, "b": 53.5, "c": 72.5}, "shifts_along_the_polarisation_Å": {"Zn1": 0.15, "Zn2": 0.53, "In1": 0.18, "In2": 0.3, "F1": 0.14, "F2": 0.15, "F3": -0.3, "F4": 0.08, "F5": 0.2, "F6": -0.16, "F7": -0.11, "F8": 0.02}, "reference_band_gap_eV": 3.09, "reference_energy_above_the_crystal_meV_per_atom": 8.5, "reference_structure": {"space_group": "P-1", "cell": {"a": 4.847, "b": 5.058, "c": 6.869, "alpha": 111.2, "beta": 101.5, "gamma": 99.59}, "sites": [["Zn", "1a", 0, 0, 0], ["Zn", "1e", 0.5, 0.5, 0], ["In", "2i", 0.2477, 0.7144, 0.5273], ["F", "2i", 0.1629, 0.6705, 0.9357], ["F", "2i", 0.2546, 0.0973, 0.8161], ["F", "2i", 0.29, 0.0241, 0.3833], ["F", "2i", 0.4191, 0.434, 0.2663]]}}, "ground_state": {"method": "r²SCAN", "program": "dft", "energy_above_hull_meV_per_atom": 54, "magnetic_order": "none"}, "notes_on_the_results": {"notes": ["The path has a hump, 63% of the way from the crystal to the reference. It may be far smaller or absent on a better path, and another route could be easier. Without the hump, the barrier would be the reference's own height.", "The path has a gap at every point that was calculated.", "The search went on to far references, which take a large shear, or a shift of over 1.2 Å for some atom or 0.56 Å as a root mean square. Their paths' values are printed only for comparison, since a real crystal may well not switch by so long a route.", "A far one, in space group P-1, lies 46.2 meV per atom above the crystal. Its unrelaxed path's barrier is 167 meV per atom, and it carries 83.6 μC/cm²."]}, "run_times": {"this_property": ["r²SCAN relaxation, 3 runs (12 atoms, 72 k-points): from 7 s (2 steps) to 16 s (11 steps) on 16 vCPUs, summing to 34 s.", "r²SCAN single point, 2 runs (12 atoms): 7 s (270 k-points) and 8 s (280 k-points) on 16 vCPUs (AMD EPYC).", "r²SCAN single point with band energies, 3 runs (12 atoms, 72 k-points): from 6 s (bands at 227 k-points) to 10 s (bands at 234 k-points) on 16 vCPUs (AMD EPYC), summing to 23 s.", "r²SCAN single point with band energies, 4 runs (12 atoms, 72 k-points): from 16 s (bands at 46 k-points) to 29 s (bands at 45 k-points) on 4 vCPUs (Intel Xeon), summing to 84 s.", "r²SCAN single point with Berry-phase polarisation, 16 runs (12 atoms, 100 k-points): 22 to 37 s each on 4 vCPUs (Intel Xeon), summing to 7.7 min.", "The learned potential PET-OMat, screening of polarisation-switching paths (12 atoms, 5 paths): 28 s on 4 vCPUs (Intel Xeon).", "Together these used 57 vCPU-minutes."]}}